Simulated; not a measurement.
{"formula": "Tl4N2Br5", "space_group": "C2/m", "property": "plasma frequency and Fermi velocity", "method": {"name": "r²SCAN+rVV10", "program": "The DFT code and BoltzTraP2 26.3.1", "known_error": "In our tests on 28 metals, its plasma frequencies missed the measured ones by 13% in the median and were mostly too high, most of all in the magnets Fe and FeSn, at 1.7 and 2.6 times the measured."}, "notes": ["BoltzTraP2 interpolated the bands from 468 irreducible k-points. The sums over the Fermi surface are at 300 K, without spin–orbit coupling. The plasma frequency is Drude's, unscreened. All electrons are taken to have one mean free path λ, which isn't calculated. Correlations that make electrons heavier are left out."], "caution": "The crystal's structure or ground state is in some doubt; see the notes after the results.", "values": {"plasma_frequency_eV": 1.25, "rms_fermi_velocity_1e5_m_per_s": 2.42, "resistivity_times_mean_free_path_1e-16_ohm_m2": 79.5, "lowest_plasma_frequency_eV": 0.44, "highest_plasma_frequency_eV": 1.56, "resistivity_times_mean_free_path_along_best_axis_1e-16_ohm_m2": 53.8, "resistivity_times_mean_free_path_along_worst_axis_1e-16_ohm_m2": 471}, "structure": {"cell": {"a": 15.904, "b": 4.995, "c": 8.686, "beta": 111.37}, "sites": [["Tl", "4i", 0.1825, 0, 0.2814], ["Tl", "4i", 0.4065, 0, 0.1754], ["N", "4i", 0.0048, 0, 0.5657], ["Br", "2a", 0, 0, 0], ["Br", "4i", 0.2291, 0, 0.8284], ["Br", "4i", 0.3715, 0, 0.5581]], "relaxed_in": "r²SCAN+rVV10", "starting_structure": "a calculated one from the Alexandria database"}, "ground_state": {"method": "r²SCAN+rVV10", "program": "dft", "energy_above_hull_meV_per_atom": 65, "magnetic_order": "none"}, "notes_on_the_results": {"notes": ["The plasma frequency is 1.56 eV along b, 1.45 at 15° from [101] and 0.44 at 20° from [10−1], with a root mean square of 1.25. On their own k-mesh, these sums have 0.30 states per eV and atom at the Fermi level.", "The resistivity times λ is 53.8 × 10⁻¹⁶ Ω m² along b, 58.7 at 15° from [101] and 471 at 19° from [10−1], with a harmonic mean of 79.5.", "The remaining notes are on the crystal's structure and ground state.", "The crystal's relaxation moved far from the starting structure."]}, "run_times": {"this_property": ["r²SCAN+rVV10 single point with band energies, 5 runs (11 atoms, 160 k-points): from 9 s (bands at 72 k-points) to 21 s (bands at 320 k-points) on 16 vCPUs, summing to 63 s.", "BoltzTraP2, band interpolation and Boltzmann transport, 3 runs (11 atoms, 2 bands): from 2 s (72 irreducible k-points) to 2 s (468 irreducible k-points) on 4 vCPUs (Intel Xeon), summing to 6 s.", "Together these used 17 vCPU-minutes."]}}